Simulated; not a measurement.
{"formula": "Y3Al5O12", "space_group": "Ia-3d", "property": "a dopant's or impurity's charge states, levels and formation energy", "of": {"defect": "Ag on Al's site", "site": ["Al", "16a", 0, 0, 0]}, "series": ["Guests on Al's site in Y3Al5O12 (Ia-3d)", "Ag on Al's site in different crystals"], "results": {"r²SCAN": {"method": {"name": "r²SCAN supercell at one k-point, searched from several starting structures in PBEsol, corrected for its size, and set against HSE06's band edges, with the energies of the states that are stable or nearly so from a larger supercell of 160 atoms", "program": "VASP 6.6.1 for the supercells and the alignment of the band edges, and our DFT code for the host's permittivities, gap in HSE06 and competing phases, with our own scripts for the search, the relaxations and the size correction", "known_error": "As it's run here, against 33 measured levels of 4d and 5d metals on a site (21 in Si or Ge), this method was 0.18 eV off on average, or 14% of the gap (35% at worst), and mostly too high, where guessing mid-gap is 26% off. Any that it didn't find in the gap (5) count as at its edge. That passed our mark. The tests of the method as it's run here weren't blind: the calculation, and our rules for which values count, were refined after results on those cases had been seen, though nothing was fitted to them. Formation energies were checked only for 8 interstitial 3d metals in Si, and were 0.43 eV (16%) from measured ones on average, and mostly too low.", "formation_energies": "They are VASP's, all lowered by 0.09 eV, which is our DFT code's difference from it on single points at a charge of −1, each with its own elements. That is because VASP's PAW files here are lighter."}, "values": {"host_band_gap_in_HSE06_eV": 6.25, "stable_charges": [2, 1, 0, -1, -2], "transition_levels": [{"charges": "+2/+1", "above_valence_band_eV": 1.06, "below_conduction_band_eV": 5.19}, {"charges": "+1/0", "above_valence_band_eV": 1.64, "below_conduction_band_eV": 4.61}, {"charges": "0/-1", "above_valence_band_eV": 2.92, "below_conduction_band_eV": 3.33}, {"charges": "-1/-2", "above_valence_band_eV": 3.79, "below_conduction_band_eV": 2.46}], "formation_energy_with_fermi_level_at_valence_band_top_eV": {"+2": 0.01, "+1": 1.07, "0": 2.71, "-1": 5.63, "-2": 9.42}, "formation_energy_with_fermi_level_in_mid_gap_eV": 2.51, "growth_for_these_energies": {"favours_the_defect": "most", "chemical_potentials_from_elements_at_0_K_eV": {"Ag": 0.0, "Al": -6.85}, "in_equilibrium_with": ["elemental Ag", "O₂ gas at 1000 K and 1 bar", "solid YAlO₃ from the Materials Project"]}, "unpaired_electrons": {"+2": 0, "+1": 1, "0": 2, "-1": 1, "-2": 0}, "capture_of_a_carrier": {"charge_before": 0, "captures": "electron", "zero_phonon_line_eV": 3.34, "relaxation_energy_eV": 1.13, "mean_phonon_energy_meV": 71, "huang_rhys_factor": 15.9, "classical_barrier_to_nonradiative_capture_eV": 1.08, "emission_peak_if_radiative_eV": 2.21, "emission_width_at_300_K_eV": 0.71}}, "bader_charges": {"method": "Bader's partition of r²SCAN's density in our DFT code, on VASP's structures and spins, in units of e. They are usually much smaller than formal charges.", "by_the_cell's_charge": {"+2": {"guest": 1.61, "atom_that_it_replaces": 2.61, "nearest_neighbours": [{"element": "O", "count": 6, "mean_charge": -1.27, "in_the_perfect_crystal": -1.64}]}, "+1": {"guest": 1.46, "atom_that_it_replaces": 2.61, "nearest_neighbours": [{"element": "O", "count": 6, "mean_charge": -1.35, "in_the_perfect_crystal": -1.64}]}, "0": {"guest": 1.29, "atom_that_it_replaces": 2.61, "nearest_neighbours": [{"element": "O", "count": 6, "mean_charge": -1.43, "in_the_perfect_crystal": -1.64}]}, "−1": {"guest": 1.03, "atom_that_it_replaces": 2.61, "nearest_neighbours": [{"element": "O", "count": 6, "mean_charge": -1.5, "in_the_perfect_crystal": -1.64}]}, "−2": {"guest": 0.61, "atom_that_it_replaces": 2.61, "nearest_neighbours": [{"element": "O", "count": 6, "mean_charge": -1.55, "in_the_perfect_crystal": -1.64}]}}}, "second_code": {"method": "Our DFT code repeated the stable states in r²SCAN as single points on VASP's structures and spins, with its own PAW files and its own energies of the elements. It then searched each for a lower electronic state, with the spin free and the atoms held. The structures, the band edges, any change in a larger supercell and any hydrogen-like estimate are taken from the first calculation, so those aren't checked.", "levels_above_valence_band": {"(+2/+1)": {"VASP_eV": 1.06, "dft_eV": 1.09, "difference_as_percent_of_the_gap": 0.5}, "(+1/0)": {"VASP_eV": 1.64, "dft_eV": 1.66, "difference_as_percent_of_the_gap": 0.3}, "(0/−1)": {"VASP_eV": 2.92, "dft_eV": 2.92, "difference_as_percent_of_the_gap": 0.0}, "(−1/−2)": {"VASP_eV": 3.79, "dft_eV": 3.77, "difference_as_percent_of_the_gap": -0.3}}, "formation_energy_from_the_elements_in_mid_gap": {"VASP_eV": 9.45, "dft_eV": 9.35, "difference_as_percent": -1.0}, "search_by_charge": {"+2": "It found no state more than 0.05 eV lower.", "+1": "It found no state more than 0.05 eV lower.", "0": "It found no state more than 0.05 eV lower.", "−1": "It found no state more than 0.05 eV lower.", "−2": "It found no state more than 0.05 eV lower."}}, "g0w0": {"method": "Our DFT code ran G₀W₀ from r²SCAN, without spin–orbit coupling, on the host's own cell, with a k-mesh of 2×2×2, and on the defect's closed shells, with the supercell's 80 sites and one k-point. A closed shell's quasiparticle gives the level with the atoms held, and our own code corrects that for the cell's size, taking its charge as a point. VASP's energy of the relaxation that follows is added where an electron leaves, and subtracted where one arrives. A level that takes several electrons at once is the mean of its steps. These levels weren't converged in the cell's size or checked against measurements, and a d or f level can depend strongly on the functional from which G₀W₀ starts.", "host's_gap_eV": 7.38, "levels": {"(+2/+1)": {"r²SCAN's_level_as_percent_of_HSE06's_gap": 17, "doubt": "Our DFT code warned of this quasiparticle, or it mixes several of r²SCAN's orbitals.", "G₀W₀'s_level_above_its_valence_band_eV": 1.23, "as_percent_of_its_gap": 17, "steps": [{"from_charge": 2, "to_charge": 1, "G₀W₀'s_level_with_the_atoms_held_eV": 2.17, "r²SCAN's_relaxation_energy_eV": 0.93, "change_in_a_larger_supercell_eV": -0.02}]}, "(−1/−2)": {"r²SCAN's_level_as_percent_of_HSE06's_gap": 61, "G₀W₀'s_level_above_its_valence_band_eV": 4.11, "as_percent_of_its_gap": 56, "steps": [{"from_charge": -2, "to_charge": -1, "G₀W₀'s_level_with_the_atoms_held_eV": 3.04, "r²SCAN's_relaxation_energy_eV": 1.17, "change_in_a_larger_supercell_eV": -0.11}]}}}}, "HSE06": {"method": {"name": "HSE06 supercell at one k-point, with the atoms relaxed from where r²SCAN left them after a search in PBEsol, and corrected for its size, with r²SCAN's changes of energy in a larger supercell of 160 atoms", "program": "Our DFT code, after the semilocal runs in VASP 6.6.1, with our own scripts for the search, the relaxations and the size correction", "known_error": "As it's run here, against 33 measured levels of 4d and 5d metals on a site (21 in Si or Ge), this method was 0.12 eV off on average, or 10% of the gap (32% at worst), and mostly too high, where guessing mid-gap is 26% off. Any that it didn't find in the gap (6) count as at its edge. That passed our mark. The tests of the method as it's run here weren't blind: the calculation, and our rules for which values count, were refined after results on those cases had been seen, though nothing was fitted to them."}, "values": {"host_band_gap_eV": 6.28, "stable_charges": [2, 1, 0, -1, -2], "transition_levels": [{"charges": "+2/+1", "above_valence_band_eV": 0.76, "below_conduction_band_eV": 5.52}, {"charges": "+1/0", "above_valence_band_eV": 1.33, "below_conduction_band_eV": 4.95}, {"charges": "0/-1", "above_valence_band_eV": 2.59, "below_conduction_band_eV": 3.7}, {"charges": "-1/-2", "above_valence_band_eV": 3.58, "below_conduction_band_eV": 2.71}], "capture_of_a_carrier": {"charge_before": -2, "captures": "hole", "zero_phonon_line_eV": 3.58, "relaxation_energy_eV": 1.29, "mean_phonon_energy_meV": 58, "huang_rhys_factor": 22.1, "classical_barrier_to_nonradiative_capture_eV": 1.02, "emission_peak_if_radiative_eV": 2.29, "emission_width_at_300_K_eV": 0.72}}}, "DD-RSH-CAM": {"method": {"name": "DD-RSH-CAM supercell at one k-point, with the atoms relaxed from where r²SCAN left them after a search in PBEsol, and corrected for its size, with r²SCAN's changes of energy in a larger supercell of 160 atoms", "program": "Our DFT code, after the semilocal runs in VASP 6.6.1, with our own scripts for the search, the relaxations and the size correction", "known_error": "As it's run here, against 31 measured levels of 4d and 5d metals on a site (21 in Si or Ge), this method was 0.17 eV off on average, or 13% of the gap (32% at worst), and mostly too high, where guessing mid-gap is 25% off. Any that it didn't find in the gap (6) count as at its edge. That passed our mark. It gave no value for 2 more. The tests of the method as it's run here weren't blind: the calculation, and our rules for which values count, were refined after results on those cases had been seen, though nothing was fitted to them."}, "values": {"host_band_gap_eV": 8.08, "stable_charges": [2, 1, 0, -1, -2], "transition_levels": [{"charges": "+2/+1", "above_valence_band_eV": 1.49, "below_conduction_band_eV": 6.58}, {"charges": "+1/0", "below_conduction_band_eV": 6.12}, {"charges": "0/-1", "above_valence_band_eV": 3.47, "below_conduction_band_eV": 4.61}, {"charges": "-1/-2", "above_valence_band_eV": 4.55, "below_conduction_band_eV": 3.53}], "capture_of_a_carrier": {"charge_before": -2, "captures": "hole", "zero_phonon_line_eV": 4.55, "relaxation_energy_eV": 1.46, "mean_phonon_energy_meV": 61, "huang_rhys_factor": 24.0, "classical_barrier_to_nonradiative_capture_eV": 1.64, "emission_peak_if_radiative_eV": 3.09, "emission_width_at_300_K_eV": 0.77}}}}, "formation_energy_from_the_elements_in_mid_gap": {"about": "The guest comes from its element at 0 K, and any atom that it replaces returns to its own, so no compound limits their chemical potentials. The Fermi level is in the middle of HSE06's gap, and each method has its own lowest charge there. The elements have r²SCAN's structures and magnetic orders in each method, but for weak moments and moves worth under 0.05 eV, and any change that r²SCAN found in a larger supercell is added in each. Unless it's noted otherwise, the r²SCAN and rev-vdW-DF2 values are VASP's, shifted by our DFT code's difference from it on single points in r²SCAN. The HSE06 value comes from the same code and supercells as its levels, with no dispersion forces. The rev-vdW-DF2 value comes from single points in VASP on r²SCAN's structures and spins, at each charge within 0.5 eV of the lowest in r²SCAN. HSE06's and rev-vdW-DF2's formation energies haven't been checked against measurements.", "r²SCAN": {"program": "VASP, shifted towards our DFT code", "charge": -1, "energy_eV": 9.35}, "HSE06": {"program": "our DFT code", "charge": -1, "energy_eV": 9.37, "by_charge_with_fermi_level_at_valence_band_top_eV": {"+2": 7.83, "+1": 8.59, "0": 9.93, "−1": 12.51, "−2": 16.09}}, "rev-vdW-DF2": {"program": "VASP, shifted towards our DFT code", "charge": -1, "energy_eV": 9.18}, "agreement": {"on_the_sign": "they agree", "spread_eV": 0.19, "spread_as_percent_of_the_mean_size": 2}}, "explaining_quantities": {"about": "These are for the first supercell, and the charges that came out stable, except those whose energy is only an estimate. Each functional relaxes from the last one's structure, and stops once it's predicted to gain under 8 meV more (16 in r²SCAN, after its first step), so distances may be a few hundredths of an Å off its own minimum, or still the last one's. One k-point can split bonds that should be equal, by as much as 6% for a soft centre in a narrow gap, and so a splitting of that size doesn't show a real distortion. A guest's move off its site may be false too. Orbitals are Kohn–Sham ones at the supercell's one k-point, which misses the band edges, and count from that functional's own valence-band top with no correction for the cell's charge, so they aren't transition levels. The nearest atoms needn't all be bonded.", "host_band_edges_on_r²SCAN's_structure_with_the_mean_potentials_aligned": {"r²SCAN": {"valence_band_top_eV": 0.0, "conduction_band_bottom_eV": 5.12}, "HSE06": {"valence_band_top_eV": -0.83, "conduction_band_bottom_eV": 5.42}}, "host_static_permittivity_in_r²SCAN_principal_values": [11.2, 11.2, 11.2], "r²SCAN": {"moments_and_shares": "within VASP's atomic spheres", "nearest_atoms_of_the_replaced_atom_Å": {"O": [1.92, 1.92, 1.92, 1.92, 1.92, 1.92]}, "by_charge": {"+2": {"nearest_atoms_Å": {"O": [2.0, 2.0, 2.0, 2.0, 2.0, 2.0]}, "guest_off_its_site_Å": 0.0, "largest_move_of_a_host_atom_Å": 0.11, "the_cell's_moment_μB": 0, "highest_filled_orbital": {"eV": -0.19, "percent_on_the_guest": 0}, "lowest_empty_orbital": {"eV": 0.88, "percent_on_the_guest": 37}}, "+1": {"no_atom_moved_in_this_functional": true, "nearest_atoms_Å": {"O": [2.01, 2.01, 2.01, 2.01, 2.15, 2.15]}, "guest_off_its_site_Å": 0.0, "largest_move_of_a_host_atom_Å": 0.24, "the_cell's_moment_μB": 1, "moment_on_the_guest_μB": 0.34, "highest_filled_orbital": {"eV": 0.58, "percent_on_the_guest": 34}, "lowest_empty_orbital": {"eV": 1.18, "percent_on_the_guest": 41}}, "0": {"no_atom_moved_in_this_functional": true, "nearest_atoms_Å": {"O": [2.12, 2.12, 2.12, 2.12, 2.12, 2.12]}, "guest_off_its_site_Å": 0.0, "largest_move_of_a_host_atom_Å": 0.22, "the_cell's_moment_μB": 2, "moment_on_the_guest_μB": 0.81, "highest_filled_orbital": {"eV": 0.88, "percent_on_the_guest": 38}, "lowest_empty_orbital": {"eV": 2.11, "percent_on_the_guest": 48}}, "-1": {"no_atom_moved_in_this_functional": true, "nearest_atoms_Å": {"O": [2.14, 2.14, 2.15, 2.15, 2.33, 2.33]}, "guest_off_its_site_Å": 0.0, "largest_move_of_a_host_atom_Å": 0.43, "the_cell's_moment_μB": 1, "moment_on_the_guest_μB": 0.51, "highest_filled_orbital": {"eV": 1.92, "percent_on_the_guest": 53}, "lowest_empty_orbital": {"eV": 2.66, "percent_on_the_guest": 58}}, "-2": {"nearest_atoms_Å": {"O": [2.31, 2.32, 2.32, 2.32, 2.32, 2.33]}, "guest_off_its_site_Å": 0.02, "largest_move_of_a_host_atom_Å": 0.43, "the_cell's_moment_μB": 0, "highest_filled_orbital": {"eV": 2.67, "percent_on_the_guest": 68}, "lowest_empty_orbital": {"eV": 5.47, "percent_on_the_guest": 0}}}}, "HSE06": {"moments_and_shares": "Hirshfeld's and Voronoi's, in our DFT code", "nearest_atoms_of_the_replaced_atom_Å": {"O": [1.93, 1.93, 1.92, 1.93, 1.93, 1.93]}, "by_charge": {"+2": {"nearest_atoms_Å": {"O": [1.98, 1.98]}, "guest_off_its_site_Å": 0.0, "largest_move_of_a_host_atom_Å": 0.11, "the_cell's_moment_μB": 0, "highest_filled_orbital": {"eV": -0.19, "percent_on_the_guest": 0}, "lowest_empty_orbital": {"eV": 2.03, "percent_on_the_guest": 33}}, "+1": {"nearest_atoms_Å": {"O": [1.98, 1.98, 1.99, 1.99, 2.14, 2.14]}, "guest_off_its_site_Å": 0.0, "largest_move_of_a_host_atom_Å": 0.23, "the_cell's_moment_μB": 1, "moment_on_the_guest_μB": 0.34, "highest_filled_orbital": {"eV": 0.49, "percent_on_the_guest": 25}, "lowest_empty_orbital": {"eV": 2.42, "percent_on_the_guest": 38}}, "0": {"nearest_atoms_Å": {"O": [2.11, 2.11, 2.11, 2.11, 2.11, 2.11]}, "guest_off_its_site_Å": 0.0, "largest_move_of_a_host_atom_Å": 0.2, "the_cell's_moment_μB": 2, "moment_on_the_guest_μB": 0.87, "highest_filled_orbital": {"eV": 0.8, "percent_on_the_guest": 28}, "lowest_empty_orbital": {"eV": 3.35, "percent_on_the_guest": 44}}, "-1": {"nearest_atoms_Å": {"O": [2.14, 2.14, 2.15, 2.15, 2.33, 2.33]}, "guest_off_its_site_Å": 0.0, "largest_move_of_a_host_atom_Å": 0.43, "the_cell's_moment_μB": 1, "moment_on_the_guest_μB": 0.55, "highest_filled_orbital": {"eV": 1.73, "percent_on_the_guest": 38}, "lowest_empty_orbital": {"eV": 4.0, "percent_on_the_guest": 54}}, "-2": {"nearest_atoms_Å": {"O": [2.31, 2.32, 2.31, 2.32, 2.32, 2.32]}, "guest_off_its_site_Å": 0.01, "largest_move_of_a_host_atom_Å": 0.42, "the_cell's_moment_μB": 0, "highest_filled_orbital": {"eV": 2.52, "percent_on_the_guest": 56}, "lowest_empty_orbital": {"eV": 6.64, "percent_on_the_guest": 0}}}}, "DD-RSH-CAM": {"moments_and_shares": "Hirshfeld's and Voronoi's, in our DFT code", "nearest_atoms_of_the_replaced_atom_Å": {"O": [1.92, 1.92, 1.92, 1.92, 1.92, 1.92]}, "by_charge": {"+2": {"guest_off_its_site_Å": 0.0, "largest_move_of_a_host_atom_Å": 0.11, "the_cell's_moment_μB": 0, "highest_filled_orbital": {"eV": -0.19, "percent_on_the_guest": 0}, "lowest_empty_orbital": {"eV": 3.83, "percent_on_the_guest": 34}}, "+1": {"nearest_atoms_Å": {"O": [1.98, 1.98, 1.98, 1.98, 2.14, 2.14]}, "guest_off_its_site_Å": 0.0, "largest_move_of_a_host_atom_Å": 0.23, "the_cell's_moment_μB": 1, "moment_on_the_guest_μB": 0.34, "highest_filled_orbital": {"eV": 0.29, "percent_on_the_guest": 20}, "lowest_empty_orbital": {"eV": 4.13, "percent_on_the_guest": 39}}, "0": {"nearest_atoms_Å": {"O": [2.1, 2.1, 2.1, 2.1, 2.1, 2.1]}, "guest_off_its_site_Å": 0.0, "largest_move_of_a_host_atom_Å": 0.19, "the_cell's_moment_μB": 2, "moment_on_the_guest_μB": 0.93, "highest_filled_orbital": {"eV": 0.45, "percent_on_the_guest": 21}, "lowest_empty_orbital": {"eV": 5.38, "percent_on_the_guest": 47}}, "-1": {"nearest_atoms_Å": {"O": [2.13, 2.13, 2.14, 2.14, 2.33, 2.33]}, "guest_off_its_site_Å": 0.0, "largest_move_of_a_host_atom_Å": 0.43, "the_cell's_moment_μB": 1, "moment_on_the_guest_μB": 0.61, "highest_filled_orbital": {"eV": 1.59, "percent_on_the_guest": 32}, "lowest_empty_orbital": {"eV": 6.3, "percent_on_the_guest": 60}}, "-2": {"nearest_atoms_Å": {"O": [2.32, 2.32, 2.32, 2.33, 2.33, 2.33]}, "guest_off_its_site_Å": 0.01, "largest_move_of_a_host_atom_Å": 0.43, "the_cell's_moment_μB": 0, "highest_filled_orbital": {"eV": 2.27, "percent_on_the_guest": 50}, "lowest_empty_orbital": {"eV": 8.42, "percent_on_the_guest": 0}}}}}, "structure": {"host": {"relaxed_in": "r²SCAN", "relaxed_by": "our DFT code", "cell": {"a": 12.01}, "sites": [["Y", "24c", 0.125, 0, 0.25], ["Al", "16a", 0, 0, 0], ["Al", "24d", 0.375, 0, 0.25], ["O", "96h", 0.0307, 0.0504, 0.649]], "starting_structure": "a measured one from the Crystallography Open Database"}, "defect_in_r²SCAN": {"supercell_vectors_Å": [[6.005, 6.005, -6.005], [6.005, 6.005, 6.005], [6.005, -6.005, -6.005]], "the_16_nearest_atoms_from_the_guest_by_charge_Å": {"+2": [["O", -1.86, 0.36, -0.65], ["O", 0.36, -0.64, -1.86], ["O", 1.86, -0.35, 0.64], ["O", -0.65, -1.86, 0.35], ["O", -0.35, 0.65, 1.86], ["O", 0.65, 1.86, -0.36], ["Al", -1.53, -0.03, 3.05], ["Al", 0.03, -3.05, 1.53], ["Al", -3.05, 1.54, 0.03], ["Al", 3.05, -1.53, -0.03], ["Al", 1.54, 0.03, -3.05], ["Al", -0.03, 3.05, -1.54], ["Y", -3.1, -1.53, -0.01], ["Y", -0.01, -3.1, -1.55], ["Y", 1.55, 0.02, 3.1], ["Y", 3.1, 1.55, 0.02]], "+1": [["O", -0.66, -1.86, 0.36], ["O", 0.66, 1.86, -0.36], ["O", 1.86, -0.36, 0.67], ["O", -1.86, 0.36, -0.67], ["O", -0.36, 0.74, 1.98], ["O", 0.36, -0.75, -1.98], ["Al", 3.04, -1.52, -0.02], ["Al", 0.02, -3.04, 1.53], ["Al", -3.04, 1.53, 0.02], ["Al", -0.02, 3.04, -1.52], ["Y", -0.01, -3.06, -1.54], ["Y", 0.01, 3.06, 1.54], ["Y", 3.07, 1.52, 0.01], ["Y", -3.07, -1.52, -0.01], ["Y", 1.51, 0.03, 3.08], ["Y", -1.51, -0.03, -3.08]], "0": [["O", -1.95, 0.37, -0.74], ["O", 1.95, -0.37, 0.74], ["O", -0.74, -1.95, 0.37], ["O", 0.74, 1.95, -0.37], ["O", 0.37, -0.74, -1.96], ["O", -0.37, 0.74, 1.96], ["Y", 3.04, 1.51, 0.02], ["Y", -3.04, -1.51, -0.02], ["Y", 0.02, 3.04, 1.51], ["Y", -0.02, -3.04, -1.51], ["Y", 1.51, 0.02, 3.04], ["Y", -1.51, -0.02, -3.04], ["Al", 3.07, -1.52, 0.0], ["Al", -3.07, 1.52, 0.0], ["Al", 0.0, 3.06, -1.52], ["Al", 0.0, -3.07, 1.52]], "-1": [["O", -0.76, -1.96, 0.38], ["O", 0.76, 1.96, -0.38], ["O", 0.38, -0.76, -1.98], ["O", -0.37, 0.76, 1.98], ["O", 2.13, -0.38, 0.86], ["O", -2.13, 0.38, -0.86], ["Y", -0.02, -3.01, -1.5], ["Y", 0.03, 3.01, 1.5], ["Y", -1.52, -0.02, -3.01], ["Y", -3.03, -1.48, -0.04], ["Y", 1.52, 0.02, 3.01], ["Y", 3.03, 1.48, 0.04], ["Al", 0.01, 3.06, -1.51], ["Al", -0.01, -3.06, 1.51], ["Al", 1.52, -0.01, -3.07], ["Al", -1.51, 0.01, 3.07]], "-2": [["O", -0.86, -2.11, 0.38], ["O", -0.39, 0.87, 2.11], ["O", 2.12, -0.38, 0.85], ["O", 0.39, -0.85, -2.13], ["O", -2.12, 0.41, -0.87], ["O", 0.86, 2.12, -0.41], ["Y", 1.48, 0.05, 2.98], ["Y", -0.03, -2.98, -1.5], ["Y", -2.99, -1.47, -0.04], ["Y", 2.99, 1.5, 0.02], ["Y", 0.03, 3.0, 1.47], ["Y", -1.48, -0.02, -3.0], ["Al", -0.03, -3.1, 1.51], ["Al", -1.52, 0.04, 3.1], ["Al", 3.11, -1.51, 0.01], ["Al", -3.11, 1.53, -0.04]]}}}, "notes": {"on all the methods": ["Charges from +2 to −4 were calculated, in a supercell of 80 atoms whose images lie 10.4 Å apart. There, at one mean-value k-point, away from Γ, VASP relaxed 89 defect structures with PBEsol, and then, with r²SCAN, the best at each charge that the defect held. A relaxation stops, often at its first step in the second functional, once it is predicted to gain under 4 meV more in the first or 8 meV in the second (16 after its first step), and that gain is counted. One that runs out of steps may have up to 50 meV left. The size correction (after Kumagai and Oba) uses a static permittivity of 11.2. Of the structures in PBEsol, 20 began from random distortions on the reported site, at charges of +2, +1, 0, −1 and −2. Where PBEsol left other forms near the best there, the lowest few were relaxed in r²SCAN too. That stage found no clearly lower state that is counted. Each of two sites of Al had its own search through the charges. The numbers here are for the site Al1, on which the defect costs least in r²SCAN, to within 0.05 eV, at a charge of 0.", "The levels on the other site are only for information, and are from r²SCAN's energies in the first supercell, counted from HSE06's valence-band top. On Al2 it costs 0.03 eV more in mid-gap, and has (+3/+2) at 0.42 eV; (+2/+1) at 0.53 eV; (+1/0) at 1.36 eV; (0/−1) at 2.33 eV; (−1/−2) at 3.18 eV.", "Only the nearest neighbours are listed, so longer bonds may be left out.", "An element's sites are numbered in the order in which the structure lists them.", "Every value leaves out spin–orbit coupling, which in r²SCAN hardly changes the host's gap.", "The host was relaxed with its symmetry kept. On a coarser k-mesh that both codes took, VASP's gap with the supercell's PAW files differs from our DFT code's in HSE06 by +0.012 eV (+0.2%).", "DD-RSH-CAM's share of exact exchange comes from the electronic permittivity in r²SCAN, and wasn't made self-consistent. Fitted to the screening in the random-phase approximation on r²SCAN's bands, its inverse range is 1.45 Å⁻¹.", "The search can still miss a lower structure. In 91 settled defects of a random sample, twelve further random starting structures at each charge that they held lowered the least energy at some Fermi level by over 0.1 eV in 11, in r²SCAN's first supercell. The median of those falls was 0.4 eV (17% of the gap), and the largest 1.9 eV. Counting unstable charges too, 27 of 424 states fell by over 0.1 eV. This record's values include no such further random structures.", "To scale any error here, 0.1 eV is 1.6% of this crystal's gap in HSE06. The tests and other runs of ours that the methods' notes cite mostly used earlier builds of the programs."], "on r²SCAN": ["Aligned by the mean electrostatic potential, HSE06's valence-band top lies 0.83 eV below r²SCAN's, and its conduction-band bottom 0.31 eV above r²SCAN's, whose gap is 5.12 eV with the supercell's settings. Unless it is said below, a deep level stays put while those edges move, so its depth changes by that edge's shift.", "With r²SCAN, VASP also relaxed the states that are stable or nearly so in a larger supercell, of 160 atoms whose images lie 12.0 Å apart, and corrected them likewise. That changed their energies by 0.00 eV at +2, −0.02 eV at +1, −0.03 eV at 0, −0.08 eV at −1 and −0.19 eV at −2. The results include those changes, while the structures and the relaxation that follows a capture are the first cell's. Any other charge takes the change of the nearest one that was repeated. Counting from the valence-band top, the first cell alone gave (+2/+1) at 1.08 eV; (+1/0) at 1.66 eV; (0/−1) at 2.97 eV; (−1/−2) at 3.90 eV. A still larger cell might move (−1/−2) by up to as much again, either way.", "At a charge of −2, it has 6 O at 2.32 Å, where Al had 6 O at 1.92 Å. At a charge of −1, with one unpaired electron and 52% of the atoms' spin on one Ag, it has 6 O at 2.14 to 2.33 Å, where Al had 6 O at 1.92 Å. At a charge of 0, with two unpaired electrons and 42% of the atoms' spin on one Ag, it has 6 O at 2.12 Å, where Al had 6 O at 1.92 Å. At a charge of +1, with one unpaired electron and 80% of the atoms' spin on one Ag and two O, it has 6 O at 2.01 to 2.15 Å, where Al had 6 O at 1.92 Å. At a charge of +2, it has 6 O at 2.00 Å, where Al had 6 O at 1.92 Å.", "At a charge of 0 the defect can capture an electron from the conduction-band bottom, which frees 3.34 eV. The atoms then move, by 1.7 amu^½ Å in mass-weighted distance, and give 1.13 eV to phonons, so the emission peaks at 2.21 eV. Of that relaxation, 0.40 eV is the correction for the cell's size, mostly for the ions' polarisation beyond it. The motion and its forces are only those within the cell. By the forces that set off that motion, the phonons' mean energy is 71 meV, and so the Huang–Rhys factor is 16. That makes the band 0.67 eV wide at half its height in the cold, and 0.71 eV at 300 K. The two states' parabolas cross 1.1 eV up, which is the classical barrier to capture without light. Any error in HSE06's gap passes into these energies. Stiff modes rule the phonons' mean energy, so the Huang–Rhys factor is a lower bound. This isn't the light of a transition within Ag's own d or f shells, which wasn't calculated. The electron is taken from its band's edge, though by this method it first traps itself in this crystal, by perhaps 0.25 eV, which would lower the zero-phonon line by as much. In our tests of an earlier version of this method in GaN, emission peaks were 0.15 to 0.9 eV too low, or 4 to 26% of its gap.", "Where Ag has a partly filled d or f shell, its levels are less sure, since r²SCAN misplaces such a shell.", "O₂ is taken as no richer than at 1000 K and 1 bar, and all else is at 0 K. With the Fermi level less than 1.54 eV below the conduction-band bottom its energy is below zero, so it would form until it had pushed the Fermi level back.", "HSE06 often makes so wide a gap too narrow, by a few tenths of an eV or, in the widest, by over 2 eV, so levels may lie further from one edge or both than is given, and one just inside the true gap may be missed. The edges' error also passes into the formation energies of charged states, and of those with a shallow or localised carrier.", "The chemical potentials rest on energies at 0 K in r²SCAN, by our DFT code, of the elements, the host and any competing phases, each relaxed within its symmetry and searched for lower magnetic states in small cells. Those phases were picked from lists of known and predicted crystals by earlier calculations and learned potentials' estimates, so one may have been missed. Unmeasured cells that seem to be only the host with a little of the guest weren't counted."], "on HSE06": ["Our DFT code then relaxed the perfect cell and five of the defect's structures in HSE06, on the same lattice. The perfect cell's atoms moved by up to 0.01 Å, which gained 0.02 eV, and the defect's structures were given the same moves beforehand. The valence-band top and the gap of 6.28 eV are HSE06's by our DFT code for the crystal's own cell, whose atoms were relaxed likewise, but on a k-mesh and with its symmetry kept. That widened the gap by 0.03 eV.", "At each structure's end our DFT code searched for a lower electronic state, with the net spin free. The atoms were held in that search, so it can miss a state that is lower only once they have moved. For the states that count it found none more than 0.03 eV lower.", "With r²SCAN, VASP also relaxed the states that are stable or nearly so in a larger supercell, of 160 atoms whose images lie 12.0 Å apart, and corrected them likewise. That changed their energies by 0.00 eV at +2, −0.02 eV at +1, −0.03 eV at 0, −0.08 eV at −1 and −0.19 eV at −2. HSE06 wasn't run in that cell, and its energies at those charges are given the same changes. A still larger cell might move a level by up to as much again, either way. Any other charge takes the change of the nearest one that was repeated.", "As the Fermi level rises through the gap, the defect's charge goes from +2 to +1, then 0, then −1, then −2. (+2/+1) lies 0.76 eV above the valence-band top and 5.52 eV below the conduction-band bottom. (+1/0) lies 1.33 eV above the valence-band top and 4.95 eV below the conduction-band bottom. (0/−1) lies 2.59 eV above the valence-band top and 3.70 eV below the conduction-band bottom. (−1/−2) lies 3.58 eV above the valence-band top and 2.71 eV below the conduction-band bottom.", "Counting from the valence-band top, the study from r²SCAN's energies, in HSE06's gap of 6.25 eV on r²SCAN's structure, has (+2/+1) at 1.06 eV; (+1/0) at 1.64 eV; (0/−1) at 2.92 eV; (−1/−2) at 3.79 eV.", "At a charge of −2, it has 6 O at 2.32 Å, where Al had 6 O at 1.93 Å. At a charge of −1, with one unpaired electron and 53% of the atoms' spin on one Ag, it has 6 O at 2.14 to 2.33 Å, where Al had 6 O at 1.93 Å. At a charge of 0, with two unpaired electrons and 43% of the atoms' spin on one Ag, it has 6 O at 2.11 Å, where Al had 6 O at 1.93 Å. At a charge of +1, with one unpaired electron and 79% of the atoms' spin on one Ag and two O, it has 6 O at 1.98 to 2.14 Å, where Al had 6 O at 1.93 Å.", "The defect's own relaxation in HSE06 gained 0.06 eV at +2, 0.02 eV at +1, 0.01 eV at 0, 0.00 eV at −1 and 0.00 eV at −2.", "At a charge of −2 the defect can capture a hole from the valence-band top, which frees 3.58 eV. The atoms then move, by 1.9 amu^½ Å in mass-weighted distance, and give 1.29 eV to phonons, so the emission peaks at 2.29 eV. Of that relaxation, 0.43 eV is the correction for the cell's size, mostly for the ions' polarisation beyond it. The motion and its forces are only those within the cell. By the forces that set off that motion, the phonons' mean energy is 58 meV, and so the Huang–Rhys factor is 22. That makes the band 0.64 eV wide at half its height in the cold, and 0.72 eV at 300 K. The two states' parabolas cross 1.0 eV up, which is the classical barrier to capture without light. Any error in HSE06's gap passes into these energies. Stiff modes rule the phonons' mean energy, so the Huang–Rhys factor is a lower bound. This isn't the light of a transition within Ag's own d or f shells, which wasn't calculated. This hybrid's light, as it's calculated here, wasn't checked against measurement.", "Where Ag has a partly filled d or f shell, its levels are less sure, since its starting structures and spins come from semilocal functionals, and a hybrid too can misplace such a shell.", "HSE06 often makes so wide a gap too narrow, by a few tenths of an eV or, in the widest, by over 2 eV, so levels may lie further from one edge or both than is given, and one just inside the true gap may be missed."], "on DD-RSH-CAM": ["Our DFT code then relaxed the perfect cell and five of the defect's structures in DD-RSH-CAM, on the same lattice. The perfect cell's atoms moved by up to 0.02 Å, which gained 0.08 eV, and the defect's structures were given the same moves beforehand. The valence-band top and the gap of 8.08 eV are DD-RSH-CAM's by our DFT code for the crystal's own cell, whose atoms were relaxed likewise, but on a k-mesh and with its symmetry kept. That widened the gap by 0.01 eV. DD-RSH-CAM's share of exact exchange falls from 100% at short range to 29% at long range, which is the inverse of the crystal's electronic permittivity, and is half way between at 0.3 Å.", "At each structure's end our DFT code searched for a lower electronic state, with the net spin free. The atoms were held in that search, so it can miss a state that is lower only once they have moved. For the states that count it found none more than 0.03 eV lower.", "With r²SCAN, VASP also relaxed the states that are stable or nearly so in a larger supercell, of 160 atoms whose images lie 12.0 Å apart, and corrected them likewise. That changed their energies by 0.00 eV at +2, −0.02 eV at +1, −0.03 eV at 0, −0.08 eV at −1 and −0.19 eV at −2. DD-RSH-CAM wasn't run in that cell, and its energies at those charges are given the same changes. A still larger cell might move a level by up to as much again, either way. Any other charge takes the change of the nearest one that was repeated.", "Counting from the valence-band top, the study from r²SCAN's energies, in HSE06's gap of 6.3 eV, has (+2/+1) at 1.06 eV; (+1/0) at 1.64 eV; (0/−1) at 2.92 eV; (−1/−2) at 3.79 eV. That puts (+2/+1) 5.19 eV, (+1/0) 4.61 eV, (0/−1) 3.34 eV and (−1/−2) 2.46 eV below HSE06's conduction-band bottom.", "At a charge of −2, it has 6 O at 2.33 Å, where Al had 6 O at 1.92 Å. At a charge of −1, with one unpaired electron and 59% of the atoms' spin on one Ag, it has 6 O at 2.13 to 2.33 Å, where Al had 6 O at 1.92 Å. At a charge of 0, with two unpaired electrons and 46% of the atoms' spin on one Ag, it has 6 O at 2.10 Å, where Al had 6 O at 1.92 Å. At a charge of +1, with one unpaired electron and 82% of the atoms' spin on one Ag and two O, it has 6 O at 1.98 to 2.14 Å, where Al had 6 O at 1.92 Å.", "The defect's own relaxation in DD-RSH-CAM gained 0.14 eV at +2, 0.06 eV at +1, 0.02 eV at 0, 0.02 eV at −1 and 0.02 eV at −2.", "At a charge of −2 the defect can capture a hole from the valence-band top, which frees 4.55 eV. The atoms then move, by 2.0 amu^½ Å in mass-weighted distance, and give 1.46 eV to phonons, so the emission peaks at 3.09 eV. Of that relaxation, 0.42 eV is the correction for the cell's size, mostly for the ions' polarisation beyond it. The motion and its forces are only those within the cell. By the forces that set off that motion, the phonons' mean energy is 61 meV, and so the Huang–Rhys factor is 24. That makes the band 0.70 eV wide at half its height in the cold, and 0.77 eV at 300 K. The two states' parabolas cross 1.6 eV up, which is the classical barrier to capture without light. Any error in DD-RSH-CAM's gap passes into these energies. Stiff modes rule the phonons' mean energy, so the Huang–Rhys factor is a lower bound. This isn't the light of a transition within Ag's own d or f shells, which wasn't calculated. This hybrid's light, as it's calculated here, wasn't checked against measurement.", "Where Ag has a partly filled d or f shell, its levels are less sure, since its starting structures and spins come from semilocal functionals, and a hybrid too can misplace such a shell.", "In our tests on oxides of Zn, Cd or main-group metals, DD-RSH-CAM's gap was usually wider than the measured one, in nine of them by 0.7 eV on average. So this gap may be too wide, and levels may lie nearer one edge or both than is given."]}, "run_times": ["HSE06 single point, with a search for lower states, in our DFT code, 2 runs (80 atoms): 205 to 1,311 s each on 8 vCPUs (AMD EPYC, Intel Xeon).", "HSE06 relaxation, with a search for lower states, in our DFT code, 6 runs (80 atoms): 130 to 1,575 s each on 8 vCPUs (AMD EPYC, Intel Xeon).", "HSE06 band edges of the host in our DFT code (80 atoms): 66 s on 16 vCPUs (AMD EPYC).", "HSE06 relaxation of the host's own cell in our DFT code (80 atoms): 94 s on 8 vCPUs (AMD EPYC).", "HSE06 band edges of the host in our DFT code (80 atoms): 434 s on 8 vCPUs (Intel Xeon).", "DD-RSH-CAM single point, with a search for lower states, in our DFT code, 2 runs (80 atoms): 325 to 1,941 s each on 8 vCPUs (AMD EPYC).", "DD-RSH-CAM relaxation, with a search for lower states, in our DFT code, 7 runs (80 atoms): 237 to 3,916 s each on 8 vCPUs (AMD EPYC, Intel Xeon).", "DD-RSH-CAM band edges of the host in our DFT code (80 atoms): 80 s on 16 vCPUs (AMD EPYC).", "DD-RSH-CAM relaxation of the host's own cell in our DFT code (80 atoms): 570 s on 8 vCPUs (Intel Xeon).", "DD-RSH-CAM band edges of the host in our DFT code (80 atoms): 540 s on 8 vCPUs (Intel Xeon).", "HSE06 single point of a reference in our DFT code, 2 runs (1 atoms): 11 to 16 s each on 8 vCPUs (AMD EPYC).", "r²SCAN single point, with a search for lower states, in our DFT code, 6 runs (80 atoms): 50 to 145 s each on 8 vCPUs (AMD EPYC, Intel Xeon).", "r²SCAN single point of a reference in our DFT code, 2 runs (1 atoms): 3 to 4 s each on 8 vCPUs (AMD EPYC).", "G₀W₀ of the host in our DFT code (80 atoms): 156 s on 16 vCPUs (Intel Xeon).", "G₀W₀ of a doped supercell in our DFT code, 2 runs (80 atoms): 49 s each on 16 vCPUs (AMD EPYC)."]}